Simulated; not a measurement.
{"formula": "MoTe2O7", "space_group": "P2_1/c", "property": "lattice thermal conductivity", "of": {"temperature_K": 600}, "method": {"name": "the phonons' Boltzmann equation with three-phonon, four-phonon and isotope scattering, and wave-like tunnelling between branches, on forces from r²SCAN", "program": "The DFT code, phono3py 4.13 and FourPhonon 1.3, with our own scripts for the force constants", "known_error": "In our test of r²SCAN near 300 K on 7 crystals with such strongly damped phonons, it was typically a factor of 1.4 from the measured value, and mostly too low."}, "notes": ["The conductivity is a mean over directions, for the perfect lattice as it is at 0 K, whether or not that survives to this temperature.", "The force constants were fitted to the forces in 70 randomly displaced supercells, with Born charges found by perturbation theory with r²SCAN.", "The strongest bonds set the cubic forces' share, which says little of a loosely held atom.", "The carriers' medians are weighted by the heat that each mode carries, and that of the free path needn't be the product of the other two. These medians follow whichever modes still carry the heat, so more scattering can raise them.", "Branches are counted from the lowest at each wavevector.", "The phonons' mesh has 135 wavevectors, and a listed mode's share of the heat is that of all its equivalent wavevectors together. The modes nearest Γ also stand for the longer waves that the mesh misses, so their shares, and those of the lowest frequencies, depend on the mesh. The four-phonon rates are sampled at random, so the lifetime and share of a mode that is scattered mostly that way can be far off.", "Tunnelling between branches is in the conductivity, and is left out of the shares of the heat and of the medians.", "An element's sites are numbered in the order in which the structure lists them.", "Wavevectors q are in the reciprocal axes of the conventional cell.", "The values leave out spin–orbit coupling.", "The remaining notes are on the crystal's structure and ground state.", "In a wide-gap oxide of Ti, V, Nb, Ta, Mo or W, the gap in r²SCAN is typically 0 to 15% below the measured edge of absorption, by our tests."], "caution": "Some of these results are doubtful; see the notes after them.", "values": {"conductivity_W_per_m_K": 1.1, "conductivity_by_axis_W_per_m_K": {"a": 1.1, "b": 0.98, "c": 1.2}, "principal_conductivities_W_per_m_K": [0.98, 1.0, 1.3], "isotopically_pure_conductivity_W_per_m_K": 1.1, "conductivity_in_100_nm_grains_W_per_m_K": 1.0, "conductivity_by_axis_within_one_100_nm_grain_W_per_m_K": {"a": 1.1, "b": 0.91, "c": 1.1}, "frequency_below_which_heat_is_carried_in_100_nm_grains_cm-1": {"50%": 41, "90%": 441}, "percent_of_heat_by_the_lowest_three_branches_in_100_nm_grains": 50, "lattice_thermal_diffusivity_mm2_per_s": 0.43, "isochoric_heat_capacity_MJ_per_m3_K": 2.53, "heat_carriers": {"median_free_path_nm": 8.0, "median_speed_km_per_s": 1.9, "median_lifetime_ps": 3.6, "percent_of_heat_capacity_that_carries_half_the_heat": 0.59}, "frequency_below_which_heat_is_carried_cm-1": {"50%": 35, "90%": 357}, "percent_of_heat_by_frequency_cm-1": {"0 to 100": 77, "100 to 200": 8, "200 to 300": 4, "300 to 400": 3, "400 to 500": 3, "500 to 600": 1, "600 to 700": 2, "over 700": 4}, "percent_of_heat_by_branch": {"1": 22, "2": 19, "3": 15, "4": 6, "5": 3, "6": 2, "7 to 120": 32}, "modes_that_carry_the_most_heat": [{"branch": 1, "at": "q = (0, 0, 1/3)", "equivalent_wavevectors": 2, "frequency_cm-1": 16, "speed_km_per_s": 2.2, "lifetime_ps": 29, "percent_of_heat": 4.6}, {"branch": 1, "at": "q = (0, 1/5, 1/3)", "equivalent_wavevectors": 4, "frequency_cm-1": 18, "speed_km_per_s": 2.1, "lifetime_ps": 17, "percent_of_heat": 4.2}, {"branch": 1, "at": "q = (0, 1/5, 0)", "equivalent_wavevectors": 2, "frequency_cm-1": 16, "speed_km_per_s": 1.9, "lifetime_ps": 27, "percent_of_heat": 3.4}, {"branch": 2, "at": "q = (0, 1/5, 1/3)", "equivalent_wavevectors": 4, "frequency_cm-1": 22, "speed_km_per_s": 2.0, "lifetime_ps": 14, "percent_of_heat": 3.4}, {"branch": 3, "at": "q = (0, 0, 1/3)", "equivalent_wavevectors": 2, "frequency_cm-1": 27, "speed_km_per_s": 3.1, "lifetime_ps": 10, "percent_of_heat": 3.1}, {"branch": 2, "at": "q = (0, 1/5, 0)", "equivalent_wavevectors": 2, "frequency_cm-1": 20, "speed_km_per_s": 2.4, "lifetime_ps": 15, "percent_of_heat": 2.9}, {"branch": 2, "at": "q = (0, 0, 1/3)", "equivalent_wavevectors": 2, "frequency_cm-1": 19, "speed_km_per_s": 2.5, "lifetime_ps": 14, "percent_of_heat": 2.8}, {"branch": 3, "at": "q = (0, 1/5, 0)", "equivalent_wavevectors": 2, "frequency_cm-1": 21, "speed_km_per_s": 2.5, "lifetime_ps": 12, "percent_of_heat": 2.6}], "heat_capacity_weighted_anharmonic_linewidth_percent_of_frequency": 6.9, "cubic_forces_at_classical_thermal_displacements_percent_of_harmonic": 20, "four_phonon_percent_of_heat_carrying_phonons_scattering": 20, "tunnelling_percent_of_conductivity": 50}, "structure": {"cell": {"a": 4.32, "b": 8.768, "c": 15.916, "beta": 95.76}, "sites": [["Mo", "4e", 0.1236, 0.1348, 0.0679], ["Te", "4e", 0.1597, 0.5379, 0.7747], ["Te", "4e", 0.3007, 0.7008, 0.1096], ["O", "4e", 0.0302, 0.6053, 0.55], ["O", "4e", 0.0333, 0.1742, 0.5635], ["O", "4e", 0.0604, 0.1016, 0.1845], ["O", "4e", 0.0939, 0.1461, 0.356], ["O", "4e", 0.4212, 0.6579, 0.6945], ["O", "4e", 0.4267, 0.5256, 0.1898], ["O", "4e", 0.4808, 0.6267, 0.4322]], "relaxed_in": "r²SCAN", "starting_structure": "a measured one from the Crystallography Open Database"}, "ground_state": {"method": "r²SCAN", "program": "dft", "energy_above_hull_meV_per_atom": 0, "magnetic_order": "none"}, "notes_on_the_results": {"notes": ["The direction of the lowest principal value lies along b.", "The conductivity would be 16% higher without four-phonon scattering, and unchanged in the relaxation-time approximation.", "Our own correction for the longest sound waves, which phono3py's mesh samples poorly, gives 8% of the conductivity.", "The grains' walls are taken to scatter every phonon. The conductivity in grains includes 0.56 W/(m K) of tunnelling, which was calculated again with the walls' scattering added to the modes' widths. The values by axis within one grain include tunnelling.", "Tunnelling isn't calculated again for the mean values without four-phonon scattering and with one isotope of each element, but is held at 0.56 W/(m K).", "By the fitted force constants, the lowest optical mode at Γ is 40 cm⁻¹, moving the atoms mostly along a, with 81% of its kinetic energy on Te (43% on Te1 and 38% on Te2) and 18% on O; and the lowest mode of the waves that double the cell, at q = (0, 0, 1/2), is 23 cm⁻¹, with 61% of its kinetic energy on Te (31% on Te2 and 31% on Te1), 23% on O and 16% on Mo. Under 40 cm⁻¹ the fit can be off by tens of cm⁻¹, and can hide a weak instability. A mode can be low because its atoms are heavy, so these shares needn't show which atom is held most loosely.", "At 600 K its phonons are strongly damped. Heat then also shifts their frequencies, which is left out, and can change the value by a third or more.", "A separate calculation of its harmonic spectrum, by frozen waves, found no imaginary mode at its own wavevectors."]}, "run_times": {"this_property": ["Drawing of randomly displaced supercells: 5 s on 4 vCPUs (Intel Xeon).", "r²SCAN single point, 74 runs: from 9 s (120 atoms, 2 k-points) to 62 s (200 atoms, 2 k-points) on 16 vCPUs, summing to 30 min.", "r²SCAN DFPT permittivity and Born charges with their ground state (40 atoms, 16 k-points, further k-points of its own for the field's response): 77 s on 16 vCPUs (Intel Xeon).", "phono3py and FourPhonon, phonon Boltzmann transport with three-phonon scattering and randomly sampled four-phonon processes, after a fit of force constants to given forces (40 atoms, 135 three-phonon q-points): 20 min on 16 vCPUs (AMD EPYC).", "Together these used 14 vCPU-hours."]}}